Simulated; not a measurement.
{"formula": "LaZrTe3", "space_group": "C2/m", "property": "electric field gradients and quadrupole couplings", "method": {"name": "r²SCAN+rVV10", "program": "dft", "known_error": "In our tests on 74 crystals, none a known magnet or with a U, 83 quadrupole couplings lay typically 10% from the measured ones, but small ones can be far off, and in four salts with nearly degenerate d orbitals Fe's Mössbauer splittings were mostly 1.6 to 3 times too large."}, "notes": ["The gradients are for atoms at rest. Vzz is the tensor's principal value of largest size. A coupling is the size of eQVzz/h, for the isotope's tabulated quadrupole moment Q (Stone, IAEA, INDC(NDS)-0833, 2021). A site's number counts its element's sites in the structure's order.", "Spin–orbit coupling is left out, which can move the gradients at and beside Te. In our tests it moved some heavy elements' by next to nothing, and Bi's in Bi₂Se₃ by over half.", "The gradients are those of the magnetic state, whose order, uneven filling of the orbitals or slight distortion can give a site a gradient or an asymmetry that the structure's symmetry forbids. Where it makes a site's atoms differ, the largest is given. An NQR line leaves out the hyperfine field of that order, which would split it.", "The remaining notes are on the crystal's structure and ground state.", "r²SCAN+rVV10 can give a metal moments that are too large, or that the real one lacks, and can choose the wrong order."], "caution": "Some of these results are doubtful; see the notes after them.", "values": {"sites": {"La": {"Vzz_1e21_V_per_m2": 2.09, "asymmetry": 0.04, "Vzz_axis": "towards a neighbouring Te", "isotope": "139La", "quadrupole_coupling_size_MHz": 10.4, "highest_NQR_line_MHz": 2.23}, "Zr": {"Vzz_1e21_V_per_m2": -4.93, "asymmetry": 0.33, "isotope": "91Zr", "quadrupole_coupling_size_MHz": 21.0, "highest_NQR_line_MHz": 6.16}, "Te1": {"Vzz_1e21_V_per_m2": 2.7, "asymmetry": 0.53}, "Te2": {"Vzz_1e21_V_per_m2": -8.17, "asymmetry": 0.88}, "Te3": {"Vzz_1e21_V_per_m2": -8.95, "asymmetry": 0.82}}}, "structure": {"cell": {"a": 15.658, "b": 4.202, "c": 11.575, "beta": 125.22}, "sites": [["La", "4i", 0.0867, 0, 0.4174], ["Zr", "4i", 0.2522, 0, 0.8782], ["Te", "4i", 0.1007, 0, 0.9476], ["Te", "4i", 0.3304, 0, 0.6987], ["Te", "4i", 0.3884, 0, 0.3315]], "relaxed_in": "r²SCAN+rVV10", "starting_structure": "a calculated one from the Alexandria database"}, "ground_state": {"method": "r²SCAN+rVV10", "program": "dft", "energy_above_hull_meV_per_atom": 64, "magnetic_order": "antiferromagnetic", "kind_of_order_is_decided_in_this_method": false}, "notes_on_the_results": {"notes": ["At Zr, Te1, Te2 and Te3, a coarser mesh of k-points may change the gradient by up to a quarter, or by 0.04 × 10²¹ V/m² where it is small.", "Where the asymmetry is near 1, Vzz's sign and axis say little.", "The remaining notes are on the crystal's structure and ground state.", "The magnetic order is undecided, since the lowest states are too close to rank with confidence."]}, "run_times": {"this_property": ["r²SCAN+rVV10 single point with electric field gradients, 2 runs (20 atoms, spin-polarised): 95 s (150 k-points) and 2.4 min (320 k-points) on 16 vCPUs (AMD EPYC)."]}}